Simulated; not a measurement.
{"fragment": "(CH3)2NNH2", "formula": "C2H8N2", "covered_by": "CH2CHCH2*, 3 in the cell, or 2.9 a nm²", "face": "Ru(0001)", "about": "Part of a network of reactions for the thermal atomic layer deposition of Ru on itself. The slab was cut from the crystal at rev-vdW-DF2's lattice (a = 2.711, c = 4.276 Å), and is 6.4 Å thick, with its lowest 50% of atoms held. In rev-vdW-DF2's tests of this slab with Cl, CO and an adatom, a finer k-mesh than the energies' moved an energy of adsorption by up to 0.01 eV (0.5%), a wider cell (where the site was the same) by 0.01 eV (0.6%), and more held layers by 0.07 eV (3.3%), where the percentages are of those energies' mean size.", "method": "Plane-wave PAW DFT in our DFT code. rev-vdW-DF2 made the structures and vibrations, from starts that learned potentials proposed, and r²SCAN+rVV10, optB88-vdW and RPBE are single points on those structures. optB88-vdW is close kin to rev-vdW-DF2, so their agreement shows little. RPBE has no dispersion, so it binds large fragments too weakly, to the slab and to each other. A star marks what is adsorbed. Energies are electronic, with no zero-point energy unless they say so. PET-MAD ran with D3 dispersion. The slab is Ru64, with its lowest 32 atoms held, in a cell of 1.02 nm² by 25 Å, with a dipole correction. Its k-mesh is 2×2 shifted for structures and 3×3 shifted for energies, which are extrapolated from a Gaussian smearing of 0.2 eV. Each energy had a search for lower electronic states. rev-vdW-DF2's also tested for a magnet, and the other methods have spin only where it found one. In a bond or a structure the slab's atoms are marked (s) and the layer's (l), and z is from the slab's highest atom under the layer alone. Atoms count as bonded within 1.22 times the sum of their covalent radii plus 0.1 Å, and hollows of different stacking aren't told apart. Wavenumbers are with the slab held still, so by the reduced mass the stretch of a bond to one of its atoms is too low, by up to about half where that atom is much the lighter. The layer is held still too, so the stretch of a heavy atom's bond to one of its light atoms can be several times too low. The layer's copies are spectators, and whatever the equation names is added to them. Every structure has that same count, which stay whole on the slab but are arranged anew, and its energy is taken against the layer alone, as its own search arranged it, which needn't be the lowest way. What is added can squeeze the spectators into the rest of a small cell, which can cost more than on a wide face at this coverage. Only a metal atom that is added, bare or in a complex, may bond to spectators, and not if one of its ligands is their like. Any other bond to one counts as another species, and so as another step. Whether such a layer would form, or last at a process's temperature, isn't tested here.", "the_layer_alone_in_rev-vdW-DF2": {"copies_by_their_bonds": {"C to 1 Ru (×3)": 2, "C to 1 Ru; C to 2 Ru (×2)": 1}}, "known_errors": ["Against 9 binding energies of H, O and small molecules on Ru, Rh and Ir, derived from measurements, the mean absolute error was 0.33 eV (29% of the mean size) in rev-vdW-DF2, 0.49 (43%) in r²SCAN+rVV10, 0.33 (29%) in optB88-vdW and 0.29 (25%) in RPBE. In rev-vdW-DF2, all of them were too strong. RPBE's error is mostly that of NH₃ and two alkanes, which it binds too weakly or not at all. In rev-vdW-DF2, 7 differences between them of over 0.2 eV (0.61 on average) were 25% off, and 100% had the right sign. So rev-vdW-DF2 missed our pass mark (0.2 eV and 25%, with differences under 50% off and 85% right in sign). Trends between faces are barely tested. No measured case had a halogen, a precursor or a large ligand, or was on Mo or a compound.", "That check is of clean faces. Among spectators only two values were checked, water's binding among O on Ru and CO's barrier to burning among O on Rh (with 0.44 of a layer, against the measured 0.5), and the mean absolute error was 0.18 eV (20% of the mean size) in rev-vdW-DF2, 0.33 (37%) in r²SCAN+rVV10, 0.18 (21%) in optB88-vdW and 0.27 (30%) in RPBE. These are too few for a pass.", "A lower arrangement may exist. A fragment that is no step's reactant has seldom had such a start.", "Of 161 random states and tops on covered faces, a search twice as long from another seed found one lower by over 0.1 eV for 29 (18%), by 1.12 eV at most, and only a higher one for 25. It found one for 1 of the 2 that had none.", "In 14 random cases with no spin in the narrower cells, VASP's r²SCAN+rVV10 gave the saddles' heights over their two ends within 0.008 eV of this program's on average (1.0% of their mean size), and 0.04 eV at worst."], "search": "The learned potential PET-MAD relaxed 72 starts, and then 48 changes to the lowest. Another learned potential relaxed the lowest again. DFT relaxed 5 of the proposed structures.", "reaction": "(CH3)2NNH2(g) → (CH3)2NNH2*", "its_energy_eV": {"covered": {"rev-vdW-DF2": -1.09, "r²SCAN+rVV10": -1.32, "optB88-vdW": -1.15, "RPBE": 0.57, "range": "1.89 eV, 183% of their mean size (0.23 eV without RPBE)", "signs": "differ, but only by RPBE's"}, "clean": {"rev-vdW-DF2": -1.81, "r²SCAN+rVV10": -2.06, "optB88-vdW": -1.81, "RPBE": -0.49}}, "rise_from_the_clean_face_eV": {"rev-vdW-DF2": 0.72, "r²SCAN+rVV10": 0.75, "optB88-vdW": 0.66, "RPBE": 1.06, "range": "0.40 eV, 50% of their mean size (0.09 eV without RPBE)", "signs": "agree"}, "in_rev-vdW-DF2": {"bonded": "N to 1 Ru (×2)", "bonded_on_the_clean_face": "N to 1 Ru (×2)", "bonds_to_the_slab_Å": {"N5–Ru(s)": [2.49], "N10–Ru(s)": [2.19]}, "own_bonds_Å": {"C1–N5": 1.47, "N5–C6": 1.47, "N5–N10": 1.47}, "bader_charge_e": 0.12, "bader_charges_e": {"C1": 0.29, "N5": -0.64, "C6": 0.3, "N10": -0.68}, "work_function_eV": {"the_layer_alone": 3.92, "with_it": 3.16}, "wavenumbers_cm-1": "96 107 131 161 197 267 277 342 411 428 506 544 782 925 985 1049 1068 1099 1156 1195 1290 1366 1381 1396 1412 1429 1439 1526 2835 2887 2896 2997 3037 3054 3177 3265", "to_the_nearest_spectators_Å": ["H12–H(l) 2.06", "H4–H(l) 2.16", "H11–H(l) 2.34"], "structure_Å": "C1 0.00 0.00 3.31; H2 -0.25 0.50 4.27; H3 0.71 -0.81 3.51; H4 -0.91 -0.42 2.85; N5 0.61 0.95 2.36; C6 1.80 1.57 2.95; H7 2.57 0.80 3.11; H8 2.20 2.32 2.25; H9 1.55 2.05 3.92; N10 -0.35 2.03 2.09; H11 -1.30 1.62 2.14; H12 -0.27 2.76 2.81; Ru(s) 0.93 0.21 0.01; Ru(s) -0.37 2.54 -0.04; H(l) -0.49 4.77 2.44; H(l) -2.90 -1.17 2.51; H(l) -3.40 2.60 1.84"}, "run_times": ["a search for a fragment's layers with the learned potential PET-MAD (136 atoms): 3,846 s on 16 vCPUs (AMD EPYC).", "anneals by molecular dynamics, and relaxations with a learned potential, and not DFT (88 atoms): 125 s on one shared H100.", "relaxations with a learned potential, and not DFT, 2 runs (88 to 100 atoms): 2 s each on one shared H100.", "rev-vdW-DF2 relaxation of a slab in our DFT code, 9 runs (88 to 100 atoms): 64 to 324 s each on 16 vCPUs (AMD EPYC, Intel Xeon).", "rev-vdW-DF2 single point on a slab in our DFT code, with a search for lower electronic states, 4 runs (88 to 100 atoms): 24 to 553 s each on 16 vCPUs (AMD EPYC, Intel Xeon).", "a search for a fragment's poses with the learned potential PET-MAD (76 atoms): 376 s on 16 vCPUs (AMD EPYC).", "a search for a fragment's poses among spectators with the learned potential PET-MAD (100 atoms): 390 s on 16 vCPUs (Intel Xeon).", "r²SCAN+rVV10 single point on a slab in our DFT code, with a search for lower electronic states, 2 runs (88 to 100 atoms): 158 to 286 s each on 16 vCPUs (AMD EPYC, Intel Xeon).", "optB88-vdW single point on a slab in our DFT code, with a search for lower electronic states, 2 runs (88 to 100 atoms): 54 s each on 16 vCPUs (AMD EPYC).", "RPBE single point on a slab in our DFT code, with a search for lower electronic states, 2 runs (88 to 100 atoms): 42 to 96 s each on 16 vCPUs (AMD EPYC, Intel Xeon).", "rev-vdW-DF2 force constants of an adsorbate by finite differences in our DFT code, 2 runs (100 atoms): 799 to 1,035 s each on 16 vCPUs (Intel Xeon)."]}